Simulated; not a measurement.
{"formula": "MgGa2SnN4", "space_group": "I-42m", "property": "orbital make-up of the electronic states", "method": {"name": "r²SCAN, with Löwdin's projections of the states", "program": "our DFT code", "known_error": "In our tests on 61 crystals, our DFT code and VASP agreed within 0.05 eV on a centre and 1 point on a share nine times in ten, but another choice of orbitals often changes a share by 10 to 60% of itself, and typically moves a centre by 0.1 eV, or by 0.3 for an early metal's d and 0.7 for a metal's p."}, "notes": ["Our DFT code projects the states on free atoms' orbitals, made orthogonal by Löwdin's method, and our own script averages over energy, so counts and shares are approximate.", "A shell's centre is the mean energy of the middle 80% of its filled states, over all its element's atoms, and its marks are the means around their 10% and 90% points. Its count includes its share of the bonds, so a formally empty shell has one too.", "What a shell has below the lowest energy that is counted, as in the 2s bands of N, O and F, is left out, so its count can be short.", "Energies are from the valence-band top, and states are counted down to −12 eV, or −17 for Ga 4s and Sn 5s. A shell may have gaps between its marks, so its centre is a mean and needn't be a level. Weight in a distant band can pull a mark far out, and the centre too.", "The shares of the highest filled and the lowest empty state are means over any states that are degenerate with them. Those within 0.3 eV can differ, since a flatter band nearby can outweigh that state.", "These states are calculated without spin–orbit coupling, which would split Sn 5p.", "The remaining notes are on the crystal's structure and ground state.", "The gap in r²SCAN is typically 20 to 30% too narrow, by our tests."], "caution": "Some of these results are doubtful; see the notes after them.", "structure": {"cell": {"a": 4.643, "c": 9.332}, "sites": [["Mg", "2a", 0, 0, 0], ["Ga", "4d", 0, 0.5, 0.25], ["Sn", "2b", 0, 0, 0.5], ["N", "8i", 0.2499, 0.2499, 0.1336]], "relaxed_in": "r²SCAN", "starting_structure": "a calculated one from the Alexandria database"}, "values": {"filled_shells": {"Ga 4s": {"electrons_per_atom": 0.8, "centre_eV": -7.31, "lower_mark_eV": -15.1, "upper_mark_eV": -3.5}, "Ga 4p": {"electrons_per_atom": 0.9, "centre_eV": -3.02, "lower_mark_eV": -5.7, "upper_mark_eV": -1.4}, "Sn 5s": {"electrons_per_atom": 1.0, "centre_eV": -7.83, "lower_mark_eV": -15.5, "upper_mark_eV": -3.9}, "Sn 5p": {"electrons_per_atom": 1.2, "centre_eV": -3.12, "lower_mark_eV": -5.5, "upper_mark_eV": -1.3}, "N 2p": {"electrons_per_atom": 4.4, "centre_eV": -2.34, "lower_mark_eV": -5.5, "upper_mark_eV": -0.6}}, "shares_within_0.3_eV_of_the_valence_band_top_percent": {"N 2p": 94, "Ga 4p": 1, "Sn 5p": 1, "the rest": 4}, "shares_within_0.3_eV_of_the_conduction_band_bottom_percent": {"Ga 4s": 19, "N 2p": 15, "Sn 5s": 12, "Ga 4p": 1, "the rest": 53}, "shares_of_the_highest_filled_state_percent": {"N 2p": 96, "the rest": 4}, "shares_of_the_lowest_empty_state_percent": {"Ga 4s": 21, "Sn 5s": 13, "N 2p": 7, "the rest": 59}}, "ground_state": {"method": "r²SCAN", "program": "our DFT code", "energy_above_hull_meV_per_atom": 44, "magnetic_order": "none"}, "notes_on_the_results": {"notes": ["The rest of the states lies in shells that aren't named, such as most elements' outer s, or in no orbital, as between the atoms. At the conduction-band bottom it is so large that the named shells are a poor description. Most metals' empty p shells aren't projected on, so their neighbours' counts and shares take in part of that weight."]}, "run_times": {"this_property": ["Our DFT code, r²SCAN single point with density of states (8 atoms, 6×6×6 k-mesh, 13×13×13 k-mesh for the density of states): 9 s on 16 vCPUs (AMD EPYC)."]}}